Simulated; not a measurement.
{"formula": "Hf12TiAl3", "space_group": "P4/mmm", "property": "electric field gradients and quadrupole couplings", "method": {"name": "r²SCAN", "program": "dft", "known_error": "In our tests on 74 crystals, 83 quadrupole couplings of various elements lay typically 10% from the measured ones, and within 25% four times in five, though small ones can be far off."}, "notes": ["The gradients are for atoms at rest. Vzz is the tensor's principal value of largest size. A coupling is the size of eQVzz/h, for the isotope's tabulated quadrupole moment Q (Stone, IAEA, INDC(NDS)-0833, 2021). A site's number counts its element's sites in the structure's order.", "Spin–orbit coupling is left out, which can move the gradients at and beside Hf. In our tests it moved some heavy elements' by next to nothing, and Bi's in Bi₂Se₃ by over half."], "structure": {"cell": {"a": 4.341, "c": 17.372}, "sites": [["Hf", "1a", 0, 0, 0], ["Hf", "1b", 0, 0, 0.5], ["Hf", "2g", 0, 0, 0.2535], ["Hf", "4i", 0, 0.5, 0.1267], ["Hf", "4i", 0, 0.5, 0.3765], ["Ti", "1c", 0.5, 0.5, 0], ["Al", "1d", 0.5, 0.5, 0.5], ["Al", "2h", 0.5, 0.5, 0.2517]], "relaxed_in": "r²SCAN", "starting_structure": "a calculated one from the Alexandria database"}, "values": {"sites": {"Hf1": {"Vzz_1e21_V_per_m2": 4.92, "asymmetry": 0.0, "isotope": "177Hf", "quadrupole_coupling_size_MHz": 401, "highest_NQR_line_MHz": 85.9}, "Hf2": {"Vzz_1e21_V_per_m2": -7.95, "asymmetry": 0.0, "isotope": "177Hf", "quadrupole_coupling_size_MHz": 647, "highest_NQR_line_MHz": 139}, "Hf3": {"Vzz_1e21_V_per_m2": -8.33, "asymmetry": 0.0, "isotope": "177Hf", "quadrupole_coupling_size_MHz": 679, "highest_NQR_line_MHz": 145}, "Hf4": {"Vzz_1e21_V_per_m2": 3.34, "asymmetry": 0.45, "isotope": "177Hf", "quadrupole_coupling_size_MHz": 273, "highest_NQR_line_MHz": 57.2}, "Hf5": {"Vzz_1e21_V_per_m2": -9.42, "asymmetry": 0.04, "isotope": "177Hf", "quadrupole_coupling_size_MHz": 768, "highest_NQR_line_MHz": 165}, "Ti": {"Vzz_1e21_V_per_m2": -2.16, "asymmetry": 0.0, "isotope": "49Ti", "quadrupole_coupling_size_MHz": 12.9, "highest_NQR_line_MHz": 2.77}, "Al1": {"Vzz_1e21_V_per_m2": -0.08, "asymmetry": 0.0, "Vzz_axis": "along c", "isotope": "27Al", "quadrupole_coupling_size_MHz": 0.288, "highest_NQR_line_MHz": 0.086}, "Al2": {"Vzz_1e21_V_per_m2": 0.34, "asymmetry": 0.0, "Vzz_axis": "along c", "isotope": "27Al", "quadrupole_coupling_size_MHz": 1.22, "highest_NQR_line_MHz": 0.367}}}, "ground_state": {"method": "r²SCAN", "program": "dft", "energy_above_hull_meV_per_atom": 42, "magnetic_order": "none"}, "notes_on_the_results": {"notes": ["By Löwdin's projections, Al1's p orbital along the axis of Vzz holds 0.85 electrons, and the two across it 0.84 each on average; Al2's p orbital along the axis of Vzz holds 0.85 electrons, and the two across it 0.87 each on average. These counts move charge from anions to cations, so they compare only between sites with like neighbours, and to about 0.03 electron. In our tests an imbalance of under 0.2 electron followed the gradient poorly.", "At Hf1, Hf2, Hf3, Hf4, Hf5 and Ti, a coarser mesh of k-points may change the gradient by up to a quarter, or by 0.04 × 10²¹ V/m² where it is small."]}, "run_times": {"this_property": ["r²SCAN single point with electric field gradients (16 atoms, 576 k-points): 33 s on 16 vCPUs (Intel Xeon).", "r²SCAN single point with electric field gradients (16 atoms, 256 k-points): 75 s on 4 vCPUs (Intel Xeon).", "r²SCAN single point (16 atoms, 676 k-points): 78 s on 16 vCPUs (Intel Xeon).", "Together these used 35 vCPU-minutes."]}}